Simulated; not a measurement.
{"fragment": "Hf(MeCp)2", "formula": "HfC12H14", "abbreviations": {"MeCp": "methylcyclopentadienyl, C6H7"}, "face": "HfSi(210)", "about": "Part of a network of reactions for the thermal atomic layer deposition of HfSi on itself. The slab was cut from the crystal at rev-vdW-DF2's lattice (a = 6.878, b = 3.778, c = 5.234 Å), and is 6.0 Å thick, with its lowest 42% of atoms held and Si outermost. In rev-vdW-DF2 it had the lowest surface energy of 39 endings of 9 low-index faces that aren't polar, each in its smallest cell, at chemical potentials midway between those of the film's equilibria with its two neighbouring solids. In rev-vdW-DF2's tests of this slab with Cl, CO and an adatom, a finer k-mesh than the energies' moved an energy of adsorption by up to 0.004 eV (0.2%), a wider cell (where the site was the same) by 0.009 eV (0.5%), and more held layers by 0.07 eV (4.1%), where the percentages are of those energies' mean size.", "method": "Plane-wave PAW DFT. rev-vdW-DF2 made the structures and vibrations, from starts that learned potentials proposed, and r²SCAN+rVV10, optB88-vdW and RPBE are single points on those structures. optB88-vdW is close kin to rev-vdW-DF2, so their agreement shows little, and RPBE has no dispersion, so it binds large fragments too weakly. A star marks what is adsorbed. Each fragment is alone in its cell on a clean face, where a film that grows is crowded and rough. Energies are electronic, with no zero-point energy unless they say so. The slab is Hf48Si48, with its lowest 40 atoms held, in a cell of 2.14 nm² by 25 Å, with a dipole correction. Its k-mesh is 2×2 shifted for structures and 2×2 shifted for energies, which are extrapolated from a Gaussian smearing of 0.2 eV. Each energy had a search for lower electronic states. rev-vdW-DF2's also tested for a magnet, and the other methods have spin only where it found one. Free molecules and solids were relaxed in rev-vdW-DF2 too, in cells and meshes of their own, and each method has one cutoff for them and the slab. Atoms count as bonded within 1.22 times the sum of their covalent radii plus 0.1 Å, and hollows of different stacking aren't told apart. Wavenumbers are with the slab held still, so by the reduced mass the stretch of a bond to one of its atoms is too low, by up to about half where that atom is much the lighter.", "search": "The learned potential PET-MAD relaxed 112 starts, which were made by docking it at random sites. It then tried 96 changes to the lowest. Another learned potential relaxed 144 more starts. DFT relaxed 4 of the proposed structures.", "known_errors": ["Against 9 binding energies of H, O and small molecules on Ru, Rh and Ir, derived from measurements, the mean absolute error was 0.33 eV (29% of the mean size) in rev-vdW-DF2, 0.49 (43%) in r²SCAN+rVV10, 0.33 (29%) in optB88-vdW and 0.29 (25%) in RPBE. In rev-vdW-DF2, all of them were too strong. RPBE's error is mostly that of NH₃ and two alkanes, which it binds too weakly or not at all. In rev-vdW-DF2, 7 differences between them of over 0.2 eV (0.61 on average) were 25% off, and 100% had the right sign. So rev-vdW-DF2 missed our pass mark (0.2 eV and 25%, with differences under 50% off and 85% right in sign). Trends between faces are barely tested. No measured case had a halogen, a precursor or a large ligand, or was on Mo or a compound.", "In all 26 whole reactions that were checked against tabulated enthalpies (of metal halides, carbonyls and RuO₄), all four methods put the way from the gaseous precursor to the film too far uphill, by a mean 1.6 to 1.9 eV a molecule (47% to 57% of the mean size). Their spread doesn't show this error, and how it's shared among the steps is unknown.", "A random 75 early fragments were searched again, about three times as hard and from another seed. In rev-vdW-DF2 that found a state over 0.1 eV lower (3% of a mean formation energy) in 6 of them, by at most 0.8 eV. The larger ones among them had had about 50 to 65 starts on PET-MAD, where later ones have 112."], "first_starts_that_became_something_else_on_PET-MAD": {"HfH(cyclo[C(CH3)CHCCHCH])(MeCp)*": 1}, "formation_energy_eV": {"reaction": "Hf(solid) + 12 CH4(g) → Hf(MeCp)2* + 17 H2(g)", "rev-vdW-DF2": 9.8, "r²SCAN+rVV10": 11.21, "optB88-vdW": 9.76, "RPBE": 13.55, "range": "3.79 eV, 34% of their mean size (1.45 eV without RPBE)", "signs": "agree"}, "in_rev-vdW-DF2": {"bonded": "Hf to 3 Hf and 2 Si; C to 1 Hf (×3); H to 1 Hf (×2)", "bonds_to_the_slab_Å": {"Hf1–Si(s)": [2.71, 2.83], "Hf1–Hf(s)": [3.62, 3.63, 3.8], "C2–Hf(s)": [2.86], "C7–Hf(s)": [2.8], "H8–Hf(s)": [2.23], "C26–Hf(s)": [2.64], "H27–Hf(s)": [2.2]}, "own_bonds_Å": {"Hf1–C6": 2.58, "C2–C6": 1.5, "Hf1–C7": 2.49, "C6–C7": 1.43, "Hf1–C9": 2.49, "C7–C9": 1.43, "Hf1–C11": 2.53, "C9–C11": 1.41, "Hf1–C13": 2.57, "C6–C13": 1.41, "C11–C13": 1.43, "Hf1–C19": 2.53, "C15–C19": 1.5, "Hf1–C20": 2.58, "C19–C20": 1.41, "Hf1–C22": 2.54, "C20–C22": 1.42, "Hf1–C24": 2.54, "C22–C24": 1.41, "Hf1–C26": 2.51, "C19–C26": 1.44, "C24–C26": 1.44}, "bader_charge_e": 0.26, "bader_charges_e": {"Hf1": 1.62, "C2": -0.04, "C6": -0.1, "C7": -0.28, "C9": -0.17, "C11": -0.14, "C13": -0.14, "C15": 0.04, "C19": -0.13, "C20": -0.12, "C22": -0.15, "C24": -0.15, "C26": -0.32}, "work_function_eV": {"clean": 4.4, "with_it": 3.6}, "d_band_centre_of_the_bonded_atoms_when_clean_eV": 1.39, "largest_move_of_a_slab_atom_Å": 0.12, "wavenumbers_cm-1": "44 50 68 86 93 105 123 130 134 158 169 196 219 238 257 273 278 318 335 348 366 578 583 593 600 619 623 759 767 811 819 824 831 872 878 890 906 926 931 934 953 1007 1012 1017 1029 1032 1045 1060 1063 1166 1170 1218 1225 1310 1321 1339 1363 1371 1375 1390 1396 1413 1428 1436 1455 1466 1481 2721 2763 2769 2818 2922 2977 2987 3004 3094 3123 3132 3133 3145 3149", "poses_and_their_eV_above_it_on_the_structures_mesh": [["Hf to 3 Hf and 2 Si; C to 1 Hf (×3); H to 1 Hf (×2)", 0.0], ["Hf to 2 Hf and 2 Si; C to 1 Hf (×2); H to 1 Hf (×2)", 0.08], ["Hf to 2 Hf and 2 Si; C to 1 Hf (×2); H to 1 Hf (×2)", 0.12], ["Hf to 2 Hf and 1 Si; C to 1 Hf (×2); H to 1 Hf (×2)", 0.14]], "structure_Å": "Hf1 0.00 0.00 1.99; C2 -2.94 -2.20 2.37; H3 -3.54 -2.47 3.25; H4 -3.43 -1.29 1.94; H5 -3.04 -3.07 1.68; C6 -1.50 -1.98 2.71; C7 -0.36 -2.47 2.00; H8 -0.41 -3.26 1.22; C9 0.81 -2.21 2.79; H10 1.82 -2.55 2.56; C11 0.39 -1.54 3.96; H12 1.04 -1.20 4.76; C13 -1.02 -1.38 3.90; H14 -1.65 -0.93 4.66; C15 -2.55 2.09 3.41; H16 -3.00 1.26 3.98; H17 -2.77 3.02 3.96; H18 -3.06 2.15 2.44; C19 -1.08 1.92 3.24; C20 -0.17 1.36 4.17; H21 -0.44 0.89 5.11; C22 1.16 1.50 3.68; H23 2.07 1.14 4.16; C24 1.10 2.24 2.48; H25 1.96 2.61 1.93; C26 -0.28 2.48 2.18; H27 -0.62 3.40 1.64; Si(s) 0.54 0.26 -0.78; Hf(s) -0.26 -2.32 -0.80; Hf(s) 2.80 -1.05 -0.36; Hf(s) -0.89 2.59 -0.38; Si(s) -1.85 0.03 0.01; Hf(s) -3.57 -1.99 -0.42"}, "run_times": ["a search for a fragment's poses with the learned potential PET-MAD (123 atoms): 1,433 s on 16 vCPUs (AMD EPYC).", "relaxations with a learned potential, and not DFT (123 atoms): 46 s on one shared H100.", "rev-vdW-DF2 relaxation of a slab, 5 runs (96 to 123 atoms): 89 to 3,050 s each on 16 vCPUs (AMD EPYC, Intel Xeon).", "rev-vdW-DF2 single point on a slab, with a search for lower electronic states, 3 runs (96 to 123 atoms): 130 to 1,035 s each on 16 vCPUs (AMD EPYC, Intel Xeon).", "r²SCAN+rVV10 single point on a slab, with a search for lower electronic states, 2 runs (96 to 123 atoms): 327 to 351 s each on 16 vCPUs (AMD EPYC, Intel Xeon).", "optB88-vdW single point on a slab, with a search for lower electronic states, 2 runs (96 to 123 atoms): 138 to 149 s each on 16 vCPUs (Intel Xeon).", "RPBE single point on a slab, with a search for lower electronic states, 2 runs (96 to 123 atoms): 66 to 148 s each on 16 vCPUs (AMD EPYC, Intel Xeon).", "a run of the DFT code that needed more memory (123 atoms): 680 s on 16 vCPUs (Intel Xeon).", "rev-vdW-DF2 single point on a slab, with a search for lower electronic states (123 atoms): 282 s on 32 vCPUs (AMD EPYC).", "rev-vdW-DF2 force constants of an adsorbate by finite differences in the DFT code, 5 runs (123 atoms): 1,356 to 4,877 s each on 16 vCPUs (AMD EPYC, Intel Xeon)."]}